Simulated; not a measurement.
{"formula": "NdScO3", "space_group": "Pnma", "property": "relaxed structure and ground state", "method": {"name": "rVV10", "program": "VASP 6.6.1", "in_general": "The crystal is relaxed with density functional theory in VASP, a plane-wave PAW code, using rVV10, a nonlocal van der Waals functional, with spin. DFT starts from a learned potential's guess (PET-MAD or PET-OMat) where that lies near the starting structure, and from the starting structure too where the guess goes far. A few collinear magnetic orders are tried wherever a moment survives, and the relaxation keeps the starting symmetry unless such an order lowers it. All this is at 0 K, for perfectly ordered crystals, without zero-point energy, spin–orbit coupling or a Hubbard U. VASP gives the energies, forces and stresses, and our own optimiser moves the atoms and the cell, with the stress corrected for the finite cutoff.", "caveats": ["Holding 4f in the core can leave false steps in formation energy against La and Lu, which keep it in the valence. We haven't measured them in rVV10. A frozen 4f shell overstates the lanthanides' contraction. In our r²SCAN tests against measured cells, insulators' volumes were typically 2% too large with Pr or Nd and 1 to 2% too small with Dy to Tm, against 0.5% too large with Y, La or Lu.", "Our PAW files hold the 4f electrons of Nd in the core, as those of a trivalent ion, so its 4f moments and levels are left out unless a method treats that shell by name."]}, "notes": ["Nd is calculated as trivalent, with its 4f electrons held in the core, so their moment and levels are left out.", "Holding 4f in the core can leave false steps in formation energy against La and Lu, which keep it in the valence. We haven't measured them in rVV10. A frozen 4f shell overstates the lanthanides' contraction. In our r²SCAN tests against measured cells, insulators' volumes were typically 2% too large with Pr or Nd and 1 to 2% too small with Dy to Tm, against 0.5% too large with Y, La or Lu."], "values": {"volume_Å3_per_atom": 13.32, "density_g_per_cm3": 5.92, "formation_energy_eV_per_atom": -3.705, "band_gap_eV": 4.27, "least_direct_gap_eV": 4.27, "magnetic_order_without_4f_moments": "none"}, "structure": {"cell": {"a": 5.853, "b": 8.087, "c": 5.627}, "sites": [["Nd", "4c", 0.056, 0.25, 0.4853], ["Sc", "4a", 0, 0, 0], ["O", "4c", 0.4598, 0.25, 0.6083], ["O", "8d", 0.1997, 0.5569, 0.6981]], "relaxed_in": "rVV10", "starting_structure": "a measured one from the Crystallography Open Database", "before_relaxation": {"space_group": "Pnma", "cell": {"a": 5.777, "b": 8.007, "c": 5.581}, "sites": [["Nd", "4c", 0.0526, 0.25, 0.4872], ["Sc", "4a", 0, 0, 0], ["O", "4c", 0.4573, 0.25, 0.6056], ["O", "8d", 0.1961, 0.5573, 0.6983]]}}, "measured": ["Measured at an unlisted temperature: a = 5.777 Å, b = 8.007 Å and c = 5.581 Å (Liferovich and Mitchell, Journal of Solid State Chemistry 177, 2188, 2004; COD 1532827). The relaxed volume is 3.2% larger. In the measured cell, the relaxed fractional coordinates put every atom within 0.03 Å of its measured place."], "notes_on_the_results": {"notes": ["Relaxed NdScO₃: space group Pnma, 20 atoms in the primitive cell, 13.32 Å³ per atom, 5.92 g/cm³", "Neighbours: Nd has 8 O at 2.35 to 2.88 Å [1 more O at 3.39 Å]. Sc has 6 O (2 at 2.11, 2 at 2.12 and 2 at 2.13 Å) [ScO₆ octahedron]. O1 has 2 Sc at 2.12 Å (144° apart) and 2 Nd at 2.35 and 2.46 Å. O2 has 2 Sc at 2.11 and 2.13 Å (146° apart) and 3 Nd (1 at 2.40, 1 at 2.66 and 1 at 2.88 Å). The shortest Nd–Sc distance is 3.29 Å and Nd–Nd 3.95 Å.", "Formation energy: −3.705 eV per atom, from double hcp Nd (space group P6_3/mmc), hcp Sc (space group P6_3/mmc) and O₂ molecules.", "Magnetism: no moments survive from a start with parallel spins. Nd's 4f moment is left out, since its 4f electrons are held in the core.", "Band gap (rVV10): 4.27 eV, direct, at Γ."]}, "run_times": {"this_calculation": ["The learned potential PET-OMat, first guess at the structure, which DFT may not use (20 atoms): 8 s on 4 vCPUs (AMD EPYC).", "VASP, rVV10 single point, 2 runs (20 atoms): 79 s (24 k-points, spin-polarised, light settings) and 2.3 min (72 k-points) on 32 vCPUs.", "The learned potential PET-OMat, finite-difference Hessian to precondition DFT's relaxation (20 atoms): 13 s on 4 vCPUs (AMD EPYC).", "VASP, rVV10 relaxation (20 atoms, 24 k-points, 4 steps): 4.0 min on 32 vCPUs (AMD EPYC).", "VASP, rVV10 single point with band energies (20 atoms, 36 k-points, bands at 76 k-points): 4.1 min on 32 vCPUs (AMD EPYC).", "Together these used 6.2 vCPU-hours."]}}